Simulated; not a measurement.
{"formula": "AuTe2I", "space_group": "Pmma", "property": "Seebeck coefficient against doping and temperature", "of": {"carriers": "electrons"}, "method": {"name": "Boltzmann equation at a constant relaxation time, on HSE06's bands with spin–orbit coupling, as our own script fitted them to its levels and r²SCAN's", "program": "The DFT code and BoltzTraP2 26.3.1", "known_error": "In our tests on five undoped semimetals at 300 K, it had the wrong sign in two, and missed the measured coefficients by 8 to 79 μV/K, while it gave another, Fe₂VAl, a false gap of about 1 eV. In later tests with the DFT code on ScAs and WSi₂, whose bands overlap by over 1 eV, it had the right signs, and missed their small coefficients by up to 7 μV/K. Our only test on a doped crystal whose bands overlap by over 0.1 eV in r²SCAN was Cu₃SbSe₄, which is really a semiconductor, and there it missed measured coefficients by up to 370 μV/K. Our checks add no k-points between the lines that a note describes, so a value can occasionally be off by several times what they show, above all where many bands cross near an edge, as in a supercell."}, "notes": ["Each mass is that of one parabolic band with as many electrons and the same conductivity or Seebeck coefficient. Those are of the electrons alone, and count the undoped crystal's own among them.", "The values without an axis are for grains of all orientations side by side.", "While one sign of carrier conducts, the coefficient depends on how the relaxation time changes with energy, and not on its length. The second set of values has scattering in proportion to the density of states, which in doped crystals missed measurements by more, nearly always falling short, and sometimes had the wrong sign. Among undoped semimetals it had the measured sign in CoSi, NbP, NbAs, TaAs and ScAs, but on r²SCAN's bands not in Fe₂VAl.", "Doping only moves the Fermi level in the static crystal's bands, which is crude at 10²¹ per cm³. Phonon drag and polarons are left out, and whether the crystal can be so doped or so heated isn't calculated."], "caution": "Some of these results are doubtful; see the notes after them.", "values": {"net_doping_per_cm3": [1e+18, 1e+19, 1e+20, 1e+21], "seebeck_coefficient_microvolt_per_K": {"300 K": [5, 3, -13, -35], "600 K": [14, 11, -12, -64], "900 K": [18, 15, -5, -82]}, "seebeck_coefficient_with_scattering_by_density_of_states_microvolt_per_K": {"300 K": [42, 44, 47, -8], "600 K": [53, 54, 61, 1], "900 K": [53, 54, 61, 26]}, "seebeck_coefficient_by_axis_microvolt_per_K": {"a": {"300 K": [-56, -55, -43, -2], "600 K": [-86, -85, -73, -19], "900 K": [-89, -89, -86, -43]}, "b": {"300 K": [33, 32, 27, -54], "600 K": [59, 58, 50, -75], "900 K": [68, 68, 60, -74]}, "c": {"300 K": [-47, -51, -68, -32], "600 K": [-77, -80, -103, -68], "900 K": [-88, -91, -113, -96]}}, "conductivity_over_relaxation_time_1e18_per_ohm_m_s": {"300 K": [16, 16, 17, 38], "600 K": [19, 19, 19, 38], "900 K": [23, 23, 23, 39]}, "conductivity_over_relaxation_time_by_axis_1e18_per_ohm_m_s": {"a": {"300 K": [6.3, 6.6, 8.9, 15], "600 K": [6.0, 6.2, 7.9, 14], "900 K": [6.0, 6.2, 7.3, 14]}, "b": {"300 K": [33, 32, 27, 33], "600 K": [39, 38, 33, 37], "900 K": [47, 46, 41, 41]}, "c": {"300 K": [10, 10, 15, 67], "600 K": [13, 13, 17, 64], "900 K": [16, 17, 20, 61]}}, "undoped_seebeck_coefficient_microvolt_per_K": {"300 K": 5, "600 K": 14, "900 K": 18}, "undoped_seebeck_coefficient_with_scattering_by_density_of_states_microvolt_per_K": {"300 K": 42, "600 K": 53, "900 K": 53}, "undoped_seebeck_coefficient_by_axis_microvolt_per_K": {"a": {"300 K": -56, "600 K": -86, "900 K": -89}, "b": {"300 K": 33, "600 K": 59, "900 K": 68}, "c": {"300 K": -47, "600 K": -76, "900 K": -88}}, "undoped_conductivity_over_relaxation_time_1e18_per_ohm_m_s": {"300 K": 16, "600 K": 19, "900 K": 23}, "undoped_conductivity_over_relaxation_time_by_axis_1e18_per_ohm_m_s": {"a": {"300 K": 6.3, "600 K": 6.0, "900 K": 6.0}, "b": {"300 K": 33, "600 K": 39, "900 K": 47}, "c": {"300 K": 10, "600 K": 13, "900 K": 16}}, "undoped_carriers_of_each_sign_per_cm3": {"300 K": 5.6e+19, "600 K": 8.4e+19, "900 K": 1.3e+20}, "fermi_level_above_the_conduction_band_bottom_eV": {"300 K": [0.14, 0.15, 0.19, 0.39], "600 K": [0.13, 0.13, 0.17, 0.38], "900 K": [0.11, 0.11, 0.15, 0.36]}, "conductivity_mass_in_electron_masses": {"300 K": [0.28, 0.29, 0.36, 0.74], "600 K": [0.39, 0.39, 0.45, 0.75], "900 K": [0.51, 0.51, 0.55, 0.78]}, "seebeck_mass_in_electron_masses": {"300 K": [0.47, 0.49, 0.64, 1.2], "600 K": [0.64, 0.65, 0.74, 1.2], "900 K": [0.82, 0.83, 0.89, 1.3]}, "highest_power_factor_over_relaxation_time_1e10_W_per_m_K2_s": {"300 K": 4.6, "600 K": 16, "900 K": 26}, "doping_at_that_power_factor_per_cm3": {"300 K": 1e+21, "600 K": 1e+21, "900 K": 1e+21}, "seebeck_coefficient_at_that_power_factor_microvolt_per_K": {"300 K": -35, "600 K": -64, "900 K": -82}, "overlap_of_these_bands_eV": 0.34}, "structure": {"cell": {"a": 12.763, "b": 4.075, "c": 4.764}, "sites": [["Au", "2a", 0, 0, 0], ["Te", "4j", 0.0811, 0.5, 0.3036], ["I", "2e", 0.25, 0, 0.7709]], "relaxed_in": "r²SCAN+rVV10", "starting_structure": "a measured one from the Crystallography Open Database"}, "ground_state": {"method": "r²SCAN+rVV10", "program": "dft", "energy_above_hull_meV_per_atom": 0, "magnetic_order": "none"}, "notes_on_the_results": {"notes": ["The bands are r²SCAN's, corrected by a fit to HSE06's own levels at 38 k-points. Near the edges the fit misses a point that is left out of it by about 8 meV, on average.", "The bands have an overlap of 0.34 eV, against an overlap of 0.36 eV in r²SCAN with spin–orbit coupling. A narrow gap or an overlap can change much with the method, and these results with it. HSE06 was made self-consistent on a thin k-mesh, which can widen a narrow gap by about 0.05 eV.", "The sums count the calculated bands' states within 1.2 eV of the band edges, with BoltzTraP2's limit on the Fermi function's argument (fd._FD_XMAX) set to 60. For the second set, our script finds the mean squared velocity at each energy in bins of 0.005 meV, on up to eight randomly shifted k-meshes.", "BoltzTraP2 interpolated the bands from 1,697 k-points that symmetry leaves distinct, and misses further points near the edges by about 3 meV. The crystal's lattice planes lie up to 12.8 Å apart, so each k-point near a band edge was put on a line of 16 across the zone, at right angles to those planes. As a check, the sums were repeated with lines of half as many, and with a Fourier series that is smoother from one line to the next, and on a coarser mesh of the interpolated bands, each time with other random shifts. That changes the given tables of Seebeck coefficients and conductivities by 1% or less, with a coefficient's size taken as at least 86 μV/K and at most 500.", "If the real crystal has a gap, even HSE06 may leave it too narrow or closed, since the structure was relaxed without one, which can move the bonds that set it.", "The undoped crystal's own electrons and holes change the coefficient by 10 μV/K or more up to 10²⁰ per cm³ at 300 K, up to 10²⁰ at 600 K and up to 10²¹ at 900 K, and the second set's often at heavier doping and lower temperature too. Those values, of which some even have their sign reversed, hang on the overlap, and on giving electrons and holes the same relaxation time.", "The undoped values hang on the overlap, and the coefficient above all on the assumption that electrons and holes have the same relaxation time.", "The highest power factor is sought among the dopings of 10¹⁷ to 10²¹ per cm³ that give the coefficient the carriers' own sign, and leave the Fermi level within 0.5 eV of the overlap. At 300, 600 and 900 K it is still rising at one of those limits. At 300, 600 and 900 K its coefficient is under 100 μV/K in size, so the carriers' own conduction of heat would leave a poor thermoelectric.", "The remaining notes are on the crystal's structure and ground state.", "Spin–orbit coupling takes the ground state's density of states at the Fermi level from 0.08 to 0.11 per eV per atom."]}, "run_times": {"this_property": ["r²SCAN single point, 2 runs (8 atoms): 9 s (40 k-points) and 35 s (378 k-points) on 4 vCPUs (Intel Xeon).", "r²SCAN single point with band energies, 2 runs (8 atoms, 168 k-points): 13 s (bands at 516 k-points) and 22 s (bands at 183 k-points) on 16 vCPUs.", "r²SCAN single point with band energies (8 atoms, 168 k-points, bands at 11 k-points): 15 s on 4 vCPUs (Intel Xeon).", "r²SCAN+SOC single point with band energies, 12 runs (8 atoms, 200 k-points): from 18 s (bands at 40 k-points) to 70 s (bands at 86 k-points) on 16 vCPUs, summing to 6.2 min.", "Gaussian-process model of a hybrid's correction to the bands, 3 runs: 3 s each on 4 vCPUs (AMD EPYC), summing to 9 s.", "HSE06+SOC single point with band energies, 2 runs (8 atoms, 18 k-points, light settings): 67 s (bands at 12 k-points) and 1.8 min (bands at 18 k-points) on 16 vCPUs (AMD EPYC).", "r²SCAN+SOC single point with band energies, 10 runs (8 atoms, 200 k-points): from 70 s to 5.1 min (both of those: bands at 102 k-points) on 16 vCPUs (Intel Xeon), summing to 23 min.", "BoltzTraP2, band interpolation and Boltzmann transport, 4 runs (8 atoms, 9 bands): from 49 s (1,072 irreducible k-points) to 68 s (1,697 irreducible k-points) on 4 vCPUs (AMD EPYC), summing to 3.9 min.", "Together these used 8.9 vCPU-hours."]}}